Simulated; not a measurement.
{"formula": "CuIn5Se8", "space_group": "C2", "property": "band gap", "method": {"name": "HSE06, without phonons or spin–orbit coupling, but for the values that name the coupling", "program": "dft", "known_error": "In our tests on 80 compounds of Cu or Ag, HSE06 missed the measured gap by 0.35 eV on average, and was usually too narrow."}, "structure": {"cell": {"a": 8.155, "b": 11.553, "c": 8.146, "beta": 90.07}, "sites": [["Cu", "2a", 0, 0, 0], ["In", "2a", 0, 0.4875, 0], ["In", "2b", 0, 0.0085, 0.5], ["In", "2b", 0, 0.4973, 0.5], ["In", "4c", 0.239, 0.2478, 0.2379], ["Se", "4c", 0.0221, 0.6352, 0.2479], ["Se", "4c", 0.0255, 0.1273, 0.7659], ["Se", "4c", 0.2325, 0.8712, 0.0234], ["Se", "4c", 0.2473, 0.8607, 0.4779]], "relaxed_in": "r²SCAN+rVV10", "starting_structure": "a guess, made by putting other elements into another crystal's structure, and relaxing or resizing it with learned potentials"}, "values": {"band_gap_eV": 1.04, "gap_type": "direct", "valence_top_at": "Γ", "conduction_bottom_at": "Γ", "least_direct_gap_eV": 1.04, "band_gap_with_spin_orbit_eV": 1.03}, "measured": ["Measured on CuIn5Se8 (phase not stated): band gap 1.15 eV.", "Measured on CuIn5Se8 (P-42m): band gap 1.32 eV (film).", "Measured on CuIn5Se8 (phase not stated): band gap 1.32 eV (ordered vacancy compound).", "Measured on CuIn5Se8 (phase not stated): optical gap 1.32 eV (ordered vacancy compound)."], "ground_state": {"method": "r²SCAN+rVV10", "program": "dft", "energy_above_hull_meV_per_atom": 0, "band_gap_eV": 0.39, "magnetic_order": "none"}, "notes_on_the_results": {"notes": ["The gap with spin–orbit coupling is HSE06's, less the 0.01 eV that the coupling takes from the gap in r²SCAN on this structure."]}, "run_times": {"this_property": ["HSE06 single point with band energies (14 atoms, 45 k-points, bands at 5 k-points): 55 s on 16 vCPUs (AMD EPYC).", "r²SCAN single point (14 atoms, 30 k-points): 17 s on 4 vCPUs (AMD EPYC).", "r²SCAN single point (14 atoms, 128 k-points): 17 s on 16 vCPUs (AMD EPYC).", "r²SCAN single point with band energies (14 atoms, 60 k-points, bands at 113 k-points): 34 s on 16 vCPUs (AMD EPYC).", "r²SCAN single point with band energies (14 atoms, 60 k-points, bands at 5 k-points): 29 s on 4 vCPUs (AMD EPYC).", "r²SCAN+SOC single point with band energies (14 atoms, 45 k-points, with a search for the band edges over many further k-points): 1.7 min on 16 vCPUs (AMD EPYC).", "Together these used 58 vCPU-minutes.", "Of these, the runs added for a study of the band edges with spin–orbit coupling (methods run: r²SCAN, r²SCAN+SOC) used 44 vCPU-minutes.", "A calculation may also rest on runs that weren't added for it."]}}